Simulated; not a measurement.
{"formula": "In3CrF6", "space_group": "Fm-3m", "property": "refractive index and optical absorption", "method": {"name": "r²SCAN+U by independent particles, moved to HSE06's gap, without excitons, local fields, phonons or spin–orbit coupling", "program": "dft", "known_error": "We have no test on magnets, and in our tests on 54 other crystals with direct gaps over 1.2 eV, it missed the refractive index measured below the gap by 3% on average."}, "notes": ["In a magnet one shift for all transitions is crude, and those within an ion's own shell, which colour many such crystals, are missing. Its magnetic order, with its orbitals, has less symmetry than the given structure, and so adds to any difference between polarisations. Domains, or warmth, would average that part out.", "Spin–orbit coupling, which is left out, may change the gap and this spectrum.", "The onsets share the error of HSE06's gap. In our tests on 44 magnetic insulators of 3d metals, HSE06 missed the measured gap, mostly an edge of absorption, by 0.7 eV on average, and was usually too wide.", "The remaining notes are on the crystal's structure and ground state.", "In our tests on five chlorides and bromides, the gap in r²SCAN with a U was up to 1.5 eV too narrow. We have tested no fluoride, whose gap may be several eV too narrow.", "r²SCAN+U can choose the wrong magnetic order, or give one to a crystal that really has none."], "caution": "Some of these results are doubtful; see the notes after them.", "structure": {"cell": {"a": 8.894}, "sites": [["In", "4a", 0, 0, 0], ["In", "8c", 0.25, 0.25, 0.25], ["Cr", "4b", 0.5, 0.5, 0.5], ["F", "24e", 0.2846, 0, 0]], "relaxed_in": "r²SCAN+U (U = 1 eV on Cr)", "starting_structure": "a calculated one from the Alexandria database"}, "values": {"refractive_index_at_long_wavelengths": 2.1, "electronic_permittivity": 4.43, "refractive_index_at_589_nm": 2.29, "abbe_number": null, "onset_of_direct_absorption_at_1_per_μm_eV": 3.19, "onset_above_band_gap_eV": 0.7, "onset_of_direct_absorption_at_10_per_μm_eV": 3.26, "direct_absorption_at_589_nm_per_μm": 0, "efficiency_of_an_ideal_solar_cell_0.5_μm_thick_by_direct_absorption_percent": 3.0}, "ground_state": {"method": "r²SCAN+U", "program": "dft", "energy_above_hull_meV_per_atom": 94, "magnetic_order": "antiferromagnetic"}, "notes_on_the_results": {"notes": ["Every transition is moved up by 0.54 eV, which makes the least direct gap 2.78 eV, as in HSE06. The band gap in HSE06 is 2.49 eV, and without phonons nothing is absorbed between the two.", "The transition across r²SCAN+U's least direct gap is forbidden or nearly so: its Kane energy 2|p|²/m is under 0.01 eV. The first transition at that point whose mean Kane energy is 1 eV or more lies 0.49 eV higher.", "Direct absorption that is under 1 per μm, but can still matter in a thick piece, begins at the least direct gap of 2.78 eV.", "The polarisations' onsets lie close together: their spread, from where one reaches 1 per μm to where all do, is 0.06 eV.", "Up to 10 eV, the mean ε₂, smoothed by 0.1 eV, has peaks of 11 at 3.5 eV, 4.5 at 5.7 eV, 4.8 at 7.6 eV and 2.7 at 8.8 eV.", "The mean index rises by 0.1955 from 656 to 486 nm, for an Abbe number of 6.6, which doesn't count, since with phonons the crystal would absorb some of that light across its indirect gap.", "Sunlight (AM1.5G) offers 6.3 mA/cm² above the band gap of 2.49 eV, of which a film 500 nm thick on a mirror, with no reflection at its front, absorbs 1.5 by direct transitions. With only the radiative loss of a perfect absorber with that gap, a film's efficiency would be 3.0%.", "The order of its spins splits polarisations that the given structure makes alike, so the spread of the onsets is unsure, and the birefringence may owe something to that order.", "The remaining notes are on the crystal's structure and ground state.", "Another structure of this formula, one from Alexandria in space group R-3, lies 73 meV per atom below the crystal."]}, "run_times": {"this_property": ["HSE06 single point with band energies (20 atoms, 25 k-points, bands at 4 k-points, spin-polarised): 32 s on 16 vCPUs (AMD EPYC).", "PBEsol+U single point (20 atoms, 16 k-points, spin-polarised): 5 s on 4 vCPUs (AMD EPYC).", "HSE06 single point (20 atoms, 25 k-points, spin-polarised): 17 s on 16 vCPUs (AMD EPYC).", "r²SCAN+U single point with independent-particle optics (20 atoms, 108 k-points, 176 bands, k·p interpolation between the k-points, spin-polarised): 37 s on 16 vCPUs (AMD EPYC).", "r²SCAN+U single point with independent-particle optics (20 atoms, 108 k-points, 1 k-point for the optics, 41 empty bands, spin-polarised): 15 s on 16 vCPUs (AMD EPYC).", "Together these used 27 vCPU-minutes."]}}